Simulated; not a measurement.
{"material": "amorphous Mo₄₄B₄₀Ti₁₀W₆", "nominal_atomic_percent": {"B": 40.0, "Mo": 44.0, "Ti": 10.0, "W": 6.0}, "how_its_cells_were_made": "The learned potential PET-MAD-S 1.6 cooled 6 melts of about 100 atoms (starting temperature 3700 to 4200 K) at 100 to 120 K/ps, with its pressure corrected to DFT's, to 45% of their starting temperature, and then to 300 K in a few ps. VASP, in r²SCAN at one k-point, without spin, then relaxed each glass's atoms and volume at 0 K. So fast a quench leaves more disorder than a real glass has, and the composition may really crystallise or unmix.", "cells": 6, "density": {"method": "The volume that VASP's r²SCAN gave after the learned potential's quench.", "known_error": "Against 31 measured amorphous metals it was 3% high on average, and its root-mean-square error in a change was 9%.", "g_per_cm3": 8.62}, "resistivity": {"method": "Calculated by the Kubo–Greenwood formula, in r²SCAN without spin, by our plane-wave PAW DFT code, at 500 eV on a shifted 3×3×3 mesh. The formula's delta function is broadened to a half-width of 0.1 eV at 1/e of its height. The cells' conductivities are averaged over the axes and then over the cells. The structure is VASP's relaxed one, with no thermal motion, so the temperature enters only by the Fermi function. Spin–orbit coupling, localisation beyond the cell, and a real sample's impurities, voids and surfaces are left out.", "known_error": "It narrowly missed our bar on 93 measured amorphous metals with under 40% of Mn, Fe and Co. It was about 10% low on average, and the root-mean-square error of the logarithm was 26% (32% among films), against 53% for one constant. By a split made afterwards, the 71 that are based on transition metals give 21% against 28%, with 83% of clearly different pairs in the right order, where our bar is 85%. All ten that measure over 300 µΩ cm came out at 0.4 to 0.7 of that. Only one of the 93 held nitrogen, and none was a boride or phosphide of an early transition metal.", "numerical_tests": "In tests on other cells, a 4×4×4 mesh moved seven resistivities by −2 to +7%. In PBEsol, 200 atoms moved three glasses' by about 1%, and raised a better conductor's by 19%. Our own sum on VASP's matrix elements agreed within 3% in three cells, in r²SCAN and PBEsol.", "cautions": ["Some of these results are doubtful; see the notes after them."], "at_300_k_microohm_cm": 164.0, "its_standard_error_over_the_cells": 3.0, "by_cell_microohm_cm": {"1": 159.0, "2": 172.0, "3": 167.0, "4": 156.0, "5": 169.0, "6": 163.0}, "at_other_broadenings_microohm_cm": {"0.05 eV": 174.0, "0.2 eV": 158.0, "0.4 eV": 153.0}, "notes_on_the_results": {"cautions": ["In cells 1, 2, 3 and 4, the program found no broadening at which the conductivity is level at 300 K.", "Among the checked alloys that were calculated at 100 to 200 µΩ cm, one constant did as well as this method (22%), so a small difference from another such alloy may not be real."]}}, "thermal_conductivity": {"method": "The electrons' part is from the same Kubo–Greenwood sums, in r²SCAN without spin, by our plane-wave PAW DFT code. The vibrations' part is by the harmonic theory of Allen and Feldman, in r²SCAN without spin, by our plane-wave PAW DFT code. That relaxed the atoms of cells 1 and 2 again, and found the force constants by perturbation theory, at 500 eV and Γ with the levels smeared by 0.2 eV. They were interpolated to 4×4×4 wavevectors, and the theory's delta function was given a standard deviation of 0.8 to 0.82 meV. The structure is frozen at every temperature. Anharmonicity and the long free paths of sound waves are left out.", "known_error": "It failed our check on 17 totals from laboratories, with a root-mean-square error of the logarithm of 44%, against 42% for a guess from one resistivity for all. Without one paper's three Fe–Sn films, whose values are indirect, those are 27 and 39%. By a split made afterwards, the seven non-magnetic ones, all bulk glasses of Zr or Pd, give 9 and 15%, but are too few to judge by. The electrons' part has the resistivity's error. In five non-magnetic glasses the vibrations' part was 0.4 to 0.8 of what the measured total leaves after the Wiedemann–Franz law. Only room temperature was compared.", "cautions": ["Some of these results are doubtful; see the notes after them."], "total_at_300_k_w_per_m_k": 5.01, "electrons_part_at_300_k_w_per_m_k": 4.41, "their_lorenz_number_v2_per_k2": 2.41e-08, "vibrations_part_at_300_k_w_per_m_k": 0.6, "total_by_temperature_w_per_m_k": {"100 K": 1.93, "150 K": 2.75, "200 K": 3.51, "250 K": 4.26, "300 K": 5.01, "400 K": 6.53, "500 K": 8.09, "600 K": 9.67}, "notes_on_the_results": {"cautions": ["In cell 2, some interpolated modes away from Γ are imaginary, and are left out."]}}, "thermopower": {"method": "The same Kubo–Greenwood sums, in r²SCAN without spin, by our plane-wave PAW DFT code.", "known_error": "It isn't converged in the mesh or the broadening, and halving or doubling that flipped its sign in about a third of 270 alloys. In three papers' nine glasses, eight of them based on Ca or Ga, its sign was right, and its root-mean-square error was 4 µV/K, against 6 for guessing zero. It didn't follow their changes with composition.", "at_300_k_microvolt_per_k": 0.1, "its_standard_error_over_the_cells": 1.0, "at_other_broadenings_microvolt_per_k": {"0.05 eV": 1.5, "0.2 eV": -0.8}}, "density_of_states": {"method": "Our sums over the same levels, in r²SCAN without spin, by our plane-wave PAW DFT code, each broadened by exp(−x²/s²) with s = 0.15 eV, and counting both spins.", "known_error": "It wasn't checked against measurements. A measured Sommerfeld coefficient is larger than the bare one, by the electrons' coupling to vibrations and spins.", "at_the_fermi_level_per_ev_and_atom": 0.47, "bare_sommerfeld_coefficient_mj_per_k2_and_mole_of_atoms": 1.1, "by_depth_below_the_fermi_level_per_ev_and_atom": {"0.5 eV": 0.52, "1 eV": 0.6, "1.5 eV": 0.66, "2 eV": 0.72, "2.5 eV": 0.77, "3 eV": 0.78, "3.5 eV": 0.77, "4 eV": 0.72, "4.5 eV": 0.62, "5 eV": 0.48, "5.5 eV": 0.38, "6 eV": 0.29, "6.5 eV": 0.18, "7 eV": 0.19, "7.5 eV": 0.19, "8 eV": 0.15}}, "thermodynamics": {"method": "Our harmonic sums over the modes of cells 1 and 2, in r²SCAN without spin, by our plane-wave PAW DFT code, at constant volume and with no part for electrons or spins.", "known_error": "They weren't checked against measurements. They leave out anharmonicity, expansion, the glass transition and the configurational entropy.", "heat_capacity_j_per_g_k": {"100 K": 0.148, "150 K": 0.213, "200 K": 0.26, "250 K": 0.293, "300 K": 0.317, "400 K": 0.347, "500 K": 0.363, "600 K": 0.374}, "vibrational_entropy_at_300_k_j_per_k_and_mole_of_atoms": 21.7, "zero_point_energy_mev_per_atom": 61.3}, "run_times": ["r²SCAN ground state and Kubo–Greenwood sums in our DFT code, 6 runs (100 atoms): 108 to 124 s each on 16 vCPUs (AMD EPYC).", "r²SCAN relaxation, perturbation theory and Allen–Feldman sums in our DFT code, 2 runs (100 atoms): 422 to 430 s each on 16 vCPUs (AMD EPYC)."]}